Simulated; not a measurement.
{"material": "amorphous SiO₂/largely crystalline HfO₂ with an oxide layer of 75% Sn and 25% Ca", "family": "dipole layers between amorphous silica and largely crystalline hafnia", "design": {"dopant": "Ca", "codopant": "Sn", "share": 75}, "added_cations_1e14_per_cm2": {"Ca": 1.81, "Sn": 5.44}, "method": "Learned potentials made this structure. NEP89 quenched the two films, and PET-MAD relaxed them, and then, with every mass set to 25 u, melted the middle of the stack at 5000 K, held it at 3200 K for 4.5 ps, cooled it to 1400 K in 9 ps and then to 100 K, and relaxed it. r²SCAN at 500 eV (PAW, Γ point, dipole correction) then relaxed it for up to 12 steps, towards 0.12 eV/Å. Atoms tagged 0 stayed where the potentials put them, and those tagged 2 moved as one body. The undoped stacks' and crystalline oxides' values were calculated beforehand in the DFT code, with the same PAW files. A threshold shift is the vacuum step of a blank, which is the same stack with a layer of HfO₂, less this stack's.", "check_against_measurements": "This method missed its check: for six elements, differences between mean shifts were 0.32 V off, where 0.25 was allowed and predicting no change gives 0.44. That supports a large change's direction, and not its size. The other quantities are unchecked. No measured shift was compared for Ca. No measured shift was compared for Sn.", "limits": "There is no silicon channel, gate metal or fixed charge, and the layer was put at the interface by hand. The potentials have no explicit long-range electrostatics. PET-MAD's energies favour large dipoles more than r²SCAN's do, so it probably exaggerates differences between layers. The slab's free faces can set its gap. The melt's height is fixed by an assumed volume for each oxide, which the added thickness mostly repeats.", "note": "This is one small glass. Its step scatters from glass to glass by 0.6 to 1.2 V, depending on the layer, so only the mean of many is a prediction. A state's shares are as the DFT code divides it among the atoms, and another division would give other shares.", "zero_of_the_shifts": "The blank only adds HfO₂ to HfO₂, which should shift nothing, yet its vacuum step lies 0.26 ± 0.05 V from that of the stack with no layer, for an unknown cause. So the zero of these shifts is unsure by about that much, and those from the blank were mostly more negative than the measured ones. This layer's mean shift is negative from the blank and positive from the stack with no layer, so the calculation doesn't show which way it moves a threshold.", "threshold_shift_of_all_cells_V": {"mean": -0.205, "standard_error": 0.081, "cells": 120, "mean_from_the_stack_with_no_layer": 0.043}, "r2SCAN": {"vacuum_step_hafnia_less_silica_eV": -1.185, "slab_gap_eV": 2.867, "highest_filled_state_shares": {"O": 0.95, "Si": 0.0, "Hf": 0.05, "Sn": 0.0, "Ca": 0.0}, "lowest_empty_state_shares": {"O": 0.6, "Si": 0.03, "Hf": 0.04, "Sn": 0.31, "Ca": 0.01}, "threshold_shift_V": -0.081, "largest_force_left_eV_per_angstrom": 0.099, "dopants": {"Ca": {"effective_coordination_number": 4.47, "oxygen_bond_angstrom": 2.368, "share_of_its_oxygens_on_Si": 0.6, "share_of_its_oxygens_on_Hf": 0.5}, "Sn": {"effective_coordination_number": 4.85, "oxygen_bond_angstrom": 2.017, "share_of_its_oxygens_on_Si": 0.42, "share_of_its_oxygens_on_Hf": 0.5}}, "Si_O_Si_bridges": 41, "oxygens_on_one_Si": 14, "O_O_bonds": 0}, "structure_from_the_learned_potentials": {"cell_angstrom": [10.5, 10.5, 29.0], "elements": "O O Si O O O O O O Si Si O Si Si Si O O O Si O O O Si O O O Si Si O O Si O O O Si O Si O O Si O O O O O Si O Si O Si Si O O Si Si Si O O O O O Si O O O O Si Si O O O O Hf O O Hf Hf O O Hf O O O Hf O O O O O O O O O Hf O O O Hf Hf O O Hf O Hf O O Hf O Hf O Hf O O O Hf O Hf Hf O O O O O Hf Hf O Hf Hf Hf Hf O O O O O O Hf O O O O Hf O O O O Sn O Sn Sn O O Sn O Ca Sn O Ca O O Sn O O O O O", "tags": "0111101110000010111110111110000101101110001000100110001101101110110101012112212111112221121122221122211112222121211112222211211211111122112222221111111111111111111111", "positions_angstrom": [[4.499, 5.243, 7.971], [2.026, 2.587, 9.544], [8.095, 0.866, 16.449], [6.405, 7.355, 15.651], [4.798, 6.787, 12.916], [5.368, 9.921, 7.801], [7.83, 0.175, 17.914], [10.422, 1.058, 10.79], [8.286, 4.89, 13.719], [0.792, 3.009, 8.621], [7.914, 2.068, 6.347], [8.447, 5.785, 8.48], [2.76, 0.124, 5.607], [0.438, 2.083, 5.837], [7.767, 5.886, 9.939], [2.792, 8.955, 5.193], [2.433, 5.185, 14.132], [7.5, 7.45, 10.281], [9.296, 4.738, 12.498], [8.714, 5.265, 11.093], [6.612, 5.536, 17.879], [0.823, 3.657, 5.452], [3.864, 7.203, 11.645], [5.825, 1.059, 9.801], [9.619, 8.985, 10.808], [7.938, 1.962, 10.775], [2.996, 2.802, 10.801], [3.788, 9.513, 7.994], [1.086, 4.467, 7.903], [6.609, 2.054, 5.342], [2.963, 7.455, 6.024], [4.384, 6.542, 10.256], [4.731, 3.863, 5.717], [6.413, 5.014, 9.846], [4.824, 5.126, 9.57], [4.02, 1.155, 5.188], [1.867, 5.171, 12.626], [0.259, 5.381, 12.795], [7.195, 9.918, 11.232], [8.201, 5.135, 7.023], [9.337, 1.757, 5.594], [6.716, 5.608, 6.454], [9.666, 3.119, 12.288], [8.079, 3.522, 7.051], [2.84, 0.066, 7.226], [6.01, 0.874, 8.216], [8.904, 10.271, 15.523], [5.057, 2.26, 5.874], [9.622, 5.495, 6.253], [9.478, 2.351, 10.835], [6.726, 0.96, 11.149], [3.342, 8.028, 7.501], [1.396, 0.926, 5.146], [5.08, 5.308, 6.442], [3.036, 10.113, 11.03], [8.097, 8.578, 11.272], [7.493, 1.018, 7.538], [3.324, 1.242, 11.324], [4.195, 3.786, 10.279], [1.676, 6.366, 6.041], [2.407, 6.478, 11.83], [1.822, 9.33, 15.056], [9.962, 3.194, 9.544], [4.261, 6.503, 5.644], [3.298, 9.79, 9.495], [8.984, 4.855, 16.59], [0.707, 5.04, 6.39], [10.479, 10.137, 11.553], [0.707, 1.94, 7.419], [2.228, 3.709, 11.945], [5.08, 1.998, 7.487], [3.33, 9.321, 14.452], [9.115, 4.713, 22.315], [5.583, 2.284, 20.003], [3.221, 0.114, 17.839], [3.864, 2.126, 23.42], [7.364, 2.127, 23.422], [2.283, 2.309, 20.031], [5.613, 6.075, 23.795], [1.98, 8.93, 18.376], [2.22, 10.198, 20.17], [9.077, 7.525, 20.122], [9.188, 2.089, 16.49], [9.08, 8.95, 18.647], [0.36, 8.85, 22.039], [9.116, 3.271, 23.844], [3.863, 8.849, 22.036], [1.161, 2.154, 17.812], [6.005, 1.487, 12.489], [3.868, 6.127, 21.836], [5.562, 7.293, 19.74], [1.906, 7.527, 19.897], [7.358, 8.848, 22.037], [9.108, 9.962, 22.322], [7.362, 6.129, 21.836], [9.109, 0.827, 23.794], [2.102, 5.038, 20.207], [0.229, 6.258, 19.699], [5.611, 9.965, 22.325], [7.368, 3.599, 22.028], [2.113, 3.268, 23.838], [0.612, 1.122, 19.658], [6.023, 9.543, 14.148], [5.596, 3.788, 18.611], [9.419, 2.209, 19.56], [0.364, 6.129, 21.835], [5.616, 4.715, 22.313], [5.612, 0.83, 23.801], [0.36, 7.372, 23.425], [8.938, 10.232, 20.22], [3.862, 7.373, 23.425], [4.015, 6.709, 15.895], [9.108, 8.517, 23.849], [5.78, 4.873, 20.25], [7.602, 5.631, 15.445], [0.281, 10.136, 18.335], [7.37, 6.4, 19.747], [0.362, 2.126, 23.418], [2.111, 6.073, 23.791], [3.866, 3.597, 22.026], [2.112, 0.826, 23.792], [0.36, 0.878, 21.835], [7.329, 2.846, 18.312], [7.328, 1.165, 19.725], [7.358, 7.373, 23.426], [8.98, 4.966, 19.889], [2.279, 3.769, 18.574], [2.111, 9.96, 22.32], [5.548, 7.246, 17.528], [3.678, 6.549, 19.822], [3.788, 7.959, 18.244], [0.084, 7.558, 18.109], [3.908, 5.176, 18.301], [0.514, 4.784, 18.208], [3.869, 0.878, 21.837], [2.111, 8.516, 23.847], [3.972, 0.985, 19.681], [1.785, 8.494, 16.427], [7.359, 0.879, 21.838], [0.364, 3.598, 22.024], [5.609, 8.52, 23.854], [2.115, 4.712, 22.313], [9.112, 6.075, 23.793], [5.614, 3.273, 23.839], [2.505, 3.737, 16.367], [9.035, 7.16, 15.353], [9.206, 8.773, 14.233], [9.777, 10.416, 13.0], [9.246, 3.541, 18.046], [4.839, 7.992, 14.471], [0.705, 8.535, 14.186], [5.827, 4.469, 15.45], [3.909, 4.751, 15.377], [1.546, 9.794, 11.566], [0.477, 6.401, 16.128], [5.482, 0.892, 14.298], [1.487, 0.458, 15.29], [10.175, 1.605, 14.464], [3.882, 8.855, 11.699], [3.979, 1.96, 14.962], [2.726, 1.586, 16.524], [7.401, 7.939, 18.164], [8.161, 7.972, 12.769], [6.759, 1.378, 15.713], [4.015, 2.511, 18.063], [5.674, 10.336, 20.084]]}, "structure_after_r2SCAN": {"cell_angstrom": [10.5, 10.5, 29.0], "elements": "O O Si O O O O O O Si Si O Si Si Si O O O Si O O O Si O O O Si Si O O Si O O O Si O Si O O Si O O O O O Si O Si O Si Si O O Si Si Si O O O O O Si O O O O Si Si O O O O Hf O O Hf Hf O O Hf O O O Hf O O O O O O O O O Hf O O O Hf Hf O O Hf O Hf O O Hf O Hf O Hf O O O Hf O Hf Hf O O O O O Hf Hf O Hf Hf Hf Hf O O O O O O Hf O O O O Hf O O O O Sn O Sn Sn O O Sn O Ca Sn O Ca O O Sn O O O O O", "tags": "0111101110000010111110111110000101101110001000100110001101101110110101012112212111112221121122221122211112222121211112222211211211111122112222221111111111111111111111", "positions_angstrom": [[4.499, 5.243, 7.971], [2.012, 2.604, 9.574], [8.425, 0.698, 16.459], [6.698, 7.202, 15.649], [5.001, 6.744, 12.862], [5.368, 9.921, 7.801], [8.147, -0.002, 17.915], [10.472, 0.953, 10.712], [8.463, 4.729, 13.725], [0.792, 3.009, 8.621], [7.914, 2.068, 6.347], [8.447, 5.785, 8.48], [2.76, 0.124, 5.607], [0.438, 2.083, 5.837], [7.816, 5.812, 9.965], [2.792, 8.955, 5.193], [2.57, 5.068, 14.199], [7.544, 7.363, 10.34], [9.438, 4.628, 12.473], [8.794, 5.182, 11.096], [6.94, 5.344, 17.812], [0.823, 3.657, 5.452], [3.987, 7.168, 11.66], [5.871, 1.017, 9.81], [9.697, 8.898, 10.777], [8.005, 1.874, 10.788], [3.053, 2.762, 10.786], [3.788, 9.513, 7.994], [1.086, 4.467, 7.903], [6.609, 2.054, 5.342], [2.963, 7.455, 6.024], [4.433, 6.496, 10.253], [4.731, 3.863, 5.717], [6.455, 4.949, 9.851], [4.868, 5.088, 9.559], [4.02, 1.155, 5.188], [2.01, 5.101, 12.679], [0.395, 5.285, 12.785], [7.272, 9.826, 11.214], [8.201, 5.135, 7.023], [9.337, 1.757, 5.594], [6.716, 5.608, 6.454], [9.819, 3.023, 12.228], [8.079, 3.522, 7.051], [2.84, 0.066, 7.226], [6.01, 0.874, 8.216], [9.223, 10.086, 15.554], [5.057, 2.26, 5.874], [9.622, 5.495, 6.253], [9.543, 2.254, 10.802], [6.799, 0.866, 11.135], [3.342, 8.028, 7.501], [1.396, 0.926, 5.146], [5.08, 5.308, 6.442], [3.107, 10.067, 11.032], [8.189, 8.496, 11.289], [7.493, 1.018, 7.538], [3.372, 1.202, 11.293], [4.24, 3.732, 10.228], [1.676, 6.366, 6.041], [2.552, 6.431, 11.933], [2.096, 9.188, 15.041], [9.948, 3.135, 9.513], [4.261, 6.503, 5.644], [3.316, 9.756, 9.493], [9.321, 4.674, 16.567], [0.707, 5.04, 6.39], [10.56, 10.055, 11.508], [0.707, 1.94, 7.419], [2.377, 3.651, 11.994], [5.08, 1.998, 7.487], [3.615, 9.163, 14.464], [9.474, 4.511, 22.299], [5.928, 2.094, 19.986], [3.56, -0.079, 17.81], [4.223, 1.924, 23.404], [7.723, 1.925, 23.406], [2.63, 2.123, 20.03], [5.972, 5.873, 23.779], [2.31, 8.739, 18.354], [2.577, 10.01, 20.146], [9.427, 7.334, 20.118], [9.534, 1.905, 16.504], [9.414, 8.761, 18.642], [0.719, 8.648, 22.023], [9.475, 3.069, 23.828], [4.222, 8.647, 22.02], [1.5, 1.965, 17.82], [6.098, 1.36, 12.496], [4.226, 5.925, 21.821], [5.901, 7.087, 19.707], [2.232, 7.354, 19.898], [7.717, 8.646, 22.021], [9.467, 9.76, 22.306], [7.72, 5.927, 21.821], [9.468, 0.625, 23.778], [2.452, 4.855, 20.192], [0.575, 6.08, 19.688], [5.97, 9.763, 22.309], [7.727, 3.397, 22.012], [2.472, 3.066, 23.822], [0.956, 0.93, 19.658], [6.32, 9.399, 14.221], [5.94, 3.597, 18.592], [9.769, 2.027, 19.553], [0.723, 5.927, 21.819], [5.975, 4.513, 22.297], [5.971, 0.628, 23.785], [0.719, 7.17, 23.409], [9.279, 10.04, 20.21], [4.221, 7.171, 23.409], [4.291, 6.564, 15.882], [9.466, 8.315, 23.833], [6.167, 4.674, 20.228], [7.885, 5.467, 15.481], [0.613, 9.95, 18.34], [7.719, 6.205, 19.731], [0.721, 1.924, 23.403], [2.47, 5.871, 23.775], [4.225, 3.395, 22.011], [2.471, 0.624, 23.776], [0.718, 0.676, 21.82], [7.685, 2.675, 18.312], [7.68, 0.993, 19.724], [7.717, 7.171, 23.41], [9.325, 4.773, 19.853], [2.628, 3.581, 18.573], [2.47, 9.758, 22.304], [5.874, 7.069, 17.531], [4.003, 6.37, 19.818], [4.102, 7.763, 18.233], [0.417, 7.363, 18.098], [4.256, 4.994, 18.304], [0.855, 4.589, 18.205], [4.228, 0.676, 21.822], [2.47, 8.314, 23.832], [4.329, 0.784, 19.666], [2.051, 8.333, 16.401], [7.718, 0.677, 21.822], [0.723, 3.396, 22.009], [5.968, 8.318, 23.838], [2.474, 4.51, 22.297], [9.471, 5.873, 23.777], [5.973, 3.071, 23.824], [2.829, 3.556, 16.377], [9.322, 6.978, 15.278], [9.459, 8.63, 14.213], [9.911, 10.318, 12.98], [9.595, 3.371, 18.04], [5.126, 7.848, 14.481], [0.96, 8.46, 14.143], [6.066, 4.347, 15.354], [4.148, 4.627, 15.353], [1.625, 9.723, 11.553], [0.752, 6.232, 16.109], [5.782, 0.744, 14.334], [1.787, 0.314, 15.293], [10.474, 1.445, 14.473], [3.978, 8.817, 11.681], [4.28, 1.776, 14.995], [3.042, 1.41, 16.534], [7.752, 7.734, 18.15], [8.319, 7.903, 12.784], [7.112, 1.246, 15.697], [4.358, 2.315, 18.062], [6.021, 10.141, 20.069]]}, "run_times": ["melt and quench of 2 cells with the learned potential PET-MAD, 64 runs (166 atoms): 2,030 to 5,473 s each on 4 vCPUs (AMD EPYC, Intel Xeon).", "r²SCAN relaxation, 126 runs (166 atoms): 122 to 878 s each on 16 vCPUs (AMD EPYC, Intel Xeon).", "HSE06 single point, 4 runs (166 atoms): 543 to 712 s each on 16 vCPUs (AMD EPYC, Intel Xeon)."]}